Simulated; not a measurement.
{"material": "amorphous Sc₀.₈Ta₀.₂O₁.₂₄N₀.₃₁ on Si₃Ge", "family": "amorphous insulators on silicon, germanium and other cubic channels", "design": {"channel": "Si3Ge", "host": "Sc", "guest": "Ta", "share": 0.2, "nitrogen": 0.2}, "what": "one cell of amorphous Sc₀.₈Ta₀.₂O₁.₂₄N₀.₃₁", "formula": "Sc32Ta8N12O50", "method": "Quenched from the melt with the learned potential PET-MAD, which also gave the vibrations, and relaxed with its cell in r²SCAN (our DFT code). The gap with vibrations is from one snapshot, so its difference from the gap at rest is noisy. A gap is at Γ. It passes over one filled level for every 20 anions, and up to as many empty ones that are spread over fewer than ten atoms. The optical permittivity is from r²SCAN in VASP.", "check_against_measurements": {"summary": "This method failed its check, against internal photoemission from one group on 12 channels and photoemission from seven groups on silicon. Between channels, a change in the insulator's conduction edge over the channel's valence edge was 0.68 eV off (root mean square), where 0.5 was allowed and predicting no change gives 0.70. A change of insulator was 0.69 eV off for electrons, against 0.64, and 0.87 for holes, against 0.92. Without silica, both were about twice as far off as predicting no change. Against internal photoemission, the conduction edges of insulators other than silica lay 0.5 eV too low on silicon, on average, and 0.5 eV too high on germanium. Barriers for holes were 0.7 eV too high on average, and Al₂O₃'s and HfO₂'s on silicon 0.9 to 2.3 eV too high. Nine of the alloy channels weren't compared, SiGe among them. The channel's gap, which the barrier for electrons subtracts, is unchecked, as are the density, the permittivity and the bonds.", "properties": {}}, "caveats": ["By our own rule, a cell is partly crystallised if its cations' strongest Bragg peak is over half a perfect crystal's. Glassy ones have 0.15 to 0.4 of it, and some lie between.", "The hybrid's gaps of these glasses can miss those of real films by about 2 eV either way. Silica's is 9.9 eV against a measured 8.9 (Afanas'ev and Stesmans, 2000)."], "quench_ps": 13.8, "partly_crystallised": false, "gap_ev": {"r2scan": 3.432, "hse06": 4.336, "dielectric_dependent_pbe0": 4.84, "dielectric_dependent_pbe0_with_vibrations": 4.803}, "cations": {"Sc": {"anions_around": 5.688, "median_bond_angstrom": 2.115}, "Ta": {"anions_around": 5.125, "median_bond_angstrom": 1.949}}, "largest_force_left_ev_angstrom": 0.034, "structure_from_learned_potential": {"lattice_angstrom": [[11.088, 0.0, 0.0], [0.0, 11.088, 0.0], [0.0, 0.0, 11.088]], "sites_fractional": [["Ta", 0.1003, 0.5096, 0.7359], ["O", 0.8802, 0.8146, 0.4297], ["Ta", 0.5884, 0.986, 0.4115], ["N", 0.3101, 0.5947, 0.2303], ["Sc", 0.3377, 0.5346, 0.0527], ["O", 0.7064, 0.7098, 0.2034], ["N", 0.1899, 0.0473, 0.5004], ["O", 0.7142, 0.2951, 0.5305], ["O", 0.5734, 0.4536, 0.4304], ["Sc", 0.8875, 0.7584, 0.2382], ["Sc", 0.9229, 0.427, 0.2644], ["Sc", 0.9612, 0.3243, 0.9631], ["O", 0.0412, 0.6652, 0.8235], ["O", 0.7357, 0.5966, 0.5229], ["Sc", 0.9758, 0.0667, 0.1532], ["O", 0.8904, 0.5958, 0.3427], ["O", 0.2735, 0.3653, 0.0858], ["Sc", 0.3611, 0.0614, 0.5681], ["Ta", 0.5927, 0.2806, 0.3928], ["O", 0.227, 0.3948, 0.6838], ["O", 0.9894, 0.0058, 0.3254], ["O", 0.823, 0.9391, 0.1398], ["Ta", 0.0828, 0.101, 0.6238], ["Ta", 0.5173, 0.6594, 0.8729], ["Sc", 0.0239, 0.5915, 0.0187], ["O", 0.4109, 0.5148, 0.8693], ["Sc", 0.9009, 0.1451, 0.3972], ["Sc", 0.1474, 0.6072, 0.3515], ["O", 0.0569, 0.6781, 0.1964], ["N", 0.955, 0.2377, 0.2534], ["O", 0.3611, 0.8706, 0.1836], ["O", 0.4625, 0.0658, 0.7152], ["N", 0.7388, 0.4509, 0.2133], ["O", 0.625, 0.4248, 0.9955], ["Sc", 0.483, 0.0866, 0.8961], ["Sc", 0.5476, 0.3635, 0.8472], ["O", 0.6792, 0.1939, 0.278], ["Sc", 0.7933, 0.9061, 0.5728], ["Sc", 0.6306, 0.4839, 0.603], ["Sc", 0.9088, 0.6488, 0.5214], ["Ta", 0.238, 0.7374, 0.8456], ["O", 0.0833, 0.6943, 0.4999], ["Sc", 0.6786, 0.3085, 0.1183], ["N", 0.6386, 0.9664, 0.9697], ["O", 0.1566, 0.8836, 0.8332], ["Sc", 0.9833, 0.8425, 0.7644], ["Sc", 0.6044, 0.1697, 0.6541], ["Sc", 0.8621, 0.3272, 0.6589], ["Sc", 0.0569, 0.881, 0.4521], ["O", 0.4118, 0.9568, 0.4271], ["N", 0.0972, 0.4207, 0.8787], ["O", 0.7512, 0.0385, 0.4389], ["O", 0.3302, 0.0675, 0.9946], ["O", 0.8795, 0.7048, 0.0515], ["N", 0.5167, 0.1518, 0.4783], ["O", 0.3256, 0.5254, 0.4766], ["O", 0.8928, 0.2365, 0.8115], ["O", 0.7912, 0.1658, 0.0492], ["N", 0.9834, 0.9586, 0.6215], ["N", 0.5072, 0.6479, 0.0447], ["O", 0.1796, 0.8365, 0.3281], ["O", 0.8512, 0.7494, 0.6825], ["Sc", 0.2757, 0.9878, 0.3086], ["Sc", 0.721, 0.5716, 0.064], ["O", 0.1046, 0.4359, 0.3312], ["Sc", 0.3729, 0.5008, 0.6565], ["O", 0.5473, 0.1641, 0.0881], ["O", 0.016, 0.4313, 0.109], ["Ta", 0.4154, 0.5145, 0.3368], ["Ta", 0.6756, 0.0411, 0.114], ["O", 0.8868, 0.938, 0.8812], ["O", 0.5937, 0.9416, 0.2433], ["O", 0.0695, 0.182, 0.0241], ["O", 0.9746, 0.2205, 0.5535], ["O", 0.52, 0.6516, 0.3377], ["O", 0.2425, 0.6289, 0.7111], ["O", 0.8656, 0.5004, 0.9443], ["O", 0.6195, 0.8651, 0.5164], ["O", 0.6928, 0.6843, 0.8854], ["O", 0.4044, 0.7866, 0.843], ["Sc", 0.7809, 0.8355, 0.9788], ["Sc", 0.6986, 0.5836, 0.3444], ["O", 0.4959, 0.359, 0.6658], ["N", 0.9499, 0.4924, 0.6546], ["O", 0.4628, 0.3438, 0.2753], ["N", 0.1738, 0.1351, 0.768], ["Sc", 0.8278, 0.5809, 0.7868], ["O", 0.7261, 0.434, 0.7458], ["Sc", 0.5053, 0.7631, 0.1937], ["Sc", 0.1639, 0.0396, 0.9464], ["Sc", 0.1983, 0.7909, 0.1501], ["Sc", 0.2367, 0.2931, 0.8388], ["N", 0.2138, 0.667, 0.9965], ["O", 0.7361, 0.0504, 0.6841], ["O", 0.4069, 0.2629, 0.9034], ["O", 0.6281, 0.199, 0.8355], ["Sc", 0.3701, 0.2158, 0.107], ["O", 0.5276, 0.6039, 0.6964], ["O", 0.2547, 0.1577, 0.2334], ["Sc", 0.1337, 0.3032, 0.2058], ["Sc", 0.7849, 0.0967, 0.8517], ["O", 0.1043, 0.9416, 0.0922]]}, "structure_after_r2scan": {"lattice_angstrom": [[11.375, 0.335, -0.085], [0.335, 10.873, -0.025], [-0.085, -0.025, 11.096]], "sites_fractional": [["Ta", 0.1002, 0.5077, 0.7385], ["O", 0.883, 0.8112, 0.4322], ["Ta", 0.5907, 0.9879, 0.4097], ["N", 0.3052, 0.5866, 0.2286], ["Sc", 0.3418, 0.5284, 0.0514], ["O", 0.7027, 0.7132, 0.2024], ["N", 0.1984, 0.0438, 0.5078], ["O", 0.7218, 0.2901, 0.5231], ["O", 0.5788, 0.458, 0.4257], ["Sc", 0.8832, 0.757, 0.2406], ["Sc", 0.9204, 0.421, 0.2643], ["Sc", 0.9627, 0.3288, 0.9522], ["O", 0.0447, 0.6663, 0.8271], ["O", 0.7377, 0.5965, 0.5231], ["Sc", 0.9698, 0.0616, 0.1522], ["O", 0.8824, 0.5922, 0.3414], ["O", 0.2703, 0.3576, 0.075], ["Sc", 0.3677, 0.074, 0.563], ["Ta", 0.6031, 0.2812, 0.3913], ["O", 0.2346, 0.3918, 0.6947], ["O", 0.9873, 0.9915, 0.324], ["O", 0.8202, 0.9337, 0.1417], ["Ta", 0.0877, 0.0963, 0.6278], ["Ta", 0.512, 0.6699, 0.8765], ["Sc", 0.0245, 0.5885, 0.022], ["O", 0.4123, 0.5262, 0.8696], ["Sc", 0.9023, 0.1361, 0.4011], ["Sc", 0.1507, 0.5946, 0.3514], ["O", 0.0548, 0.678, 0.2015], ["N", 0.955, 0.2292, 0.2584], ["O", 0.3535, 0.8709, 0.1846], ["O", 0.4677, 0.0748, 0.7106], ["N", 0.7379, 0.4495, 0.2114], ["O", 0.6328, 0.4301, 0.9879], ["Sc", 0.4856, 0.0998, 0.8944], ["Sc", 0.5522, 0.3732, 0.8407], ["O", 0.6785, 0.1903, 0.2692], ["Sc", 0.7963, 0.9068, 0.5726], ["Sc", 0.6244, 0.4976, 0.6004], ["Sc", 0.908, 0.6413, 0.5197], ["Ta", 0.2326, 0.7332, 0.8512], ["O", 0.0794, 0.6776, 0.4989], ["Sc", 0.6782, 0.3093, 0.1131], ["N", 0.6334, 0.963, 0.9716], ["O", 0.1474, 0.8837, 0.8424], ["Sc", 0.9826, 0.8435, 0.7669], ["Sc", 0.6049, 0.1732, 0.6524], ["Sc", 0.8612, 0.3266, 0.6551], ["Sc", 0.0574, 0.8675, 0.4547], ["O", 0.4191, 0.9622, 0.426], ["N", 0.0983, 0.4218, 0.8832], ["O", 0.7498, 0.0371, 0.4342], ["O", 0.327, 0.0963, 0.9864], ["O", 0.8752, 0.6981, 0.0562], ["N", 0.5222, 0.1585, 0.4736], ["O", 0.33, 0.5238, 0.4753], ["O", 0.8891, 0.2364, 0.81], ["O", 0.7874, 0.1587, 0.0473], ["N", 0.9898, 0.9555, 0.6191], ["N", 0.5064, 0.6501, 0.0462], ["O", 0.188, 0.8249, 0.3389], ["O", 0.8542, 0.7509, 0.6828], ["Sc", 0.2731, 0.9807, 0.3189], ["Sc", 0.7202, 0.5746, 0.0617], ["O", 0.1011, 0.4268, 0.3256], ["Sc", 0.3683, 0.4998, 0.6581], ["O", 0.5475, 0.1719, 0.0798], ["O", 0.0064, 0.4265, 0.1085], ["Ta", 0.4192, 0.5193, 0.3361], ["Ta", 0.6738, 0.0397, 0.1146], ["O", 0.8836, 0.9355, 0.8854], ["O", 0.5886, 0.9468, 0.2396], ["O", 0.0637, 0.1818, 0.0327], ["O", 0.9771, 0.2172, 0.5528], ["O", 0.5152, 0.6585, 0.3308], ["O", 0.2356, 0.629, 0.7121], ["O", 0.8661, 0.5018, 0.9369], ["O", 0.6276, 0.8671, 0.5175], ["O", 0.6859, 0.6888, 0.8847], ["O", 0.3894, 0.7947, 0.8512], ["Sc", 0.7795, 0.833, 0.9751], ["Sc", 0.6958, 0.5872, 0.342], ["O", 0.5055, 0.3632, 0.6575], ["N", 0.9519, 0.4883, 0.6586], ["O", 0.4687, 0.3489, 0.2691], ["N", 0.1643, 0.1376, 0.7769], ["Sc", 0.8212, 0.5829, 0.7822], ["O", 0.7254, 0.4388, 0.7379], ["Sc", 0.5081, 0.7734, 0.1889], ["Sc", 0.1669, 0.0417, 0.9541], ["Sc", 0.1985, 0.7838, 0.1592], ["Sc", 0.2421, 0.2871, 0.8568], ["N", 0.2123, 0.6609, 0.0012], ["O", 0.742, 0.0528, 0.6834], ["O", 0.4168, 0.2788, 0.8865], ["O", 0.6299, 0.2015, 0.8335], ["Sc", 0.3748, 0.2159, 0.1256], ["O", 0.5182, 0.6097, 0.6993], ["O", 0.2601, 0.156, 0.2409], ["Sc", 0.1276, 0.2926, 0.1985], ["Sc", 0.7871, 0.1008, 0.8528], ["O", 0.1092, 0.9415, 0.0973]]}, "run_times": ["r²SCAN and HSE06 on the channel's crystal in our DFT code (8 atoms): 120 s on 16 vCPUs (Intel Xeon).", "melt, quench and vibrations of the glass with PET-MAD, 6 runs (102 atoms): 1,749 to 1,848 s each on 4 vCPUs (AMD EPYC).", "r²SCAN relaxation of the glass in our DFT code, 6 runs (102 atoms): 150 to 607 s each on 16 vCPUs (AMD EPYC).", "levels of the glass in our DFT code, once with HSE06 and twice with dielectric-dependent PBE0, 6 runs (102 atoms): 208 to 422 s each on 16 vCPUs (AMD EPYC, Intel Xeon).", "melt and quench of the insulator on the channel with PET-MAD, 10 runs (230 atoms): 471 to 2,065 s each on 16 vCPUs (AMD EPYC, Intel Xeon).", "r²SCAN relaxation of the stack in our DFT code, 10 runs (230 atoms): 174 to 432 s each on 16 vCPUs (AMD EPYC, Intel Xeon)."]}